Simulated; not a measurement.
{"formula": "GeTeSe", "space_group": "P1", "property": "orbital make-up of the electronic states", "method": {"name": "r²SCAN+rVV10, with Löwdin's projections of the states", "program": "our DFT code", "known_error": "In our tests on 61 crystals, our DFT code and VASP agreed within 0.05 eV on a centre and 1 point on a share nine times in ten, but another choice of orbitals often changes a share by 10 to 60% of itself, and typically moves a centre by 0.1 eV, or by 0.3 for an early metal's d and 0.7 for a metal's p."}, "notes": ["Our DFT code projects the states on free atoms' orbitals, made orthogonal by Löwdin's method, and our own script averages over energy, so counts and shares are approximate.", "A shell's centre is the mean energy of the middle 80% of its filled states, over all its element's atoms, and its marks are the means around their 10% and 90% points. Its count includes its share of the bonds, so a formally empty shell has one too.", "Energies are from the valence-band top, and states are counted down to −17 eV. A shell may have gaps between its marks, so its centre is a mean and needn't be a level. Weight in a distant band can pull a mark far out, and the centre too.", "The shares of the highest filled and the lowest empty state are means over any states that are degenerate with them. Those within 0.3 eV can differ, since a flatter band nearby can outweigh that state.", "The rest of the states lies in shells that aren't named, such as most elements' outer s, or in no orbital, as between the atoms.", "These states are calculated without spin–orbit coupling, which would split Se 4p and Te 5p, and could mix or swap the make-up of the band edges.", "The remaining notes are on the crystal's structure and ground state.", "The ground state's two gaps alone don't show whether spin–orbit coupling has inverted the bands."], "caution": "The crystal's structure or ground state is in some doubt; see the notes after the results.", "values": {"filled_shells": {"Ge 4s": {"electrons_per_atom": 1.4, "centre_eV": -9.72, "lower_mark_eV": -14.3, "upper_mark_eV": -6.1}, "Ge 4p": {"electrons_per_atom": 2.4, "centre_eV": null, "lower_mark_eV": null, "upper_mark_eV": -2.4}, "Te 5s": {"electrons_per_atom": 1.8, "centre_eV": -11.11, "lower_mark_eV": -12.7, "upper_mark_eV": -5.7}, "Te 5p": {"electrons_per_atom": 4.1, "centre_eV": -2.67, "lower_mark_eV": -6.1, "upper_mark_eV": -0.7}, "Se 4p": {"electrons_per_atom": 4.4, "centre_eV": -3.06, "lower_mark_eV": -6.5, "upper_mark_eV": -1.0}}, "shares_within_0.3_eV_of_the_valence_band_top_percent": {"Te 5p": 77, "Se 4p": 11, "Ge 4p": 4, "Ge 4s": 4, "the rest": 3}, "shares_within_0.3_eV_of_the_conduction_band_bottom_percent": {"Te 5p": 33, "Se 4p": 25, "Ge 4s": 20, "Ge 4p": 13, "Te 5s": 1, "the rest": 8}, "shares_of_the_highest_filled_state_percent": {"Te 5p": 86, "Se 4p": 6, "Ge 4p": 3, "Ge 4s": 2, "the rest": 2}, "shares_of_the_lowest_empty_state_percent": {"Te 5p": 28, "Se 4p": 23, "Ge 4p": 22, "Ge 4s": 16, "Te 5s": 2, "the rest": 9}}, "structure": {"cell": {"a": 3.859, "b": 6.475, "c": 7.579, "alpha": 78.45, "beta": 77.23, "gamma": 89.78}, "sites": [["Ge", "1a", 0, 0, 0], ["Ge", "1a", 0.1815, 0.5385, 0.7189], ["Te", "1a", 0.0991, 0.9441, 0.6614], ["Te", "1a", 0.4134, 0.8053, 0.1977], ["Se", "1a", 0.0352, 0.3591, 0.0304], ["Se", "1a", 0.7622, 0.4308, 0.5564]], "relaxed_in": "r²SCAN+rVV10", "starting_structure": "a calculated one from the Alexandria database"}, "ground_state": {"method": "r²SCAN+rVV10", "program": "our DFT code", "energy_above_hull_meV_per_atom": 65, "magnetic_order": "none"}, "notes_on_the_results": {"notes": ["Part of Ge 4p lies far down, among the s bands, which pull its lower mark down to −12.8 eV, and can pull its centre too, which comes out at −5.33 eV, so neither is given as a value.", "The remaining notes are on the crystal's structure and ground state.", "In r²SCAN+rVV10, a gap as narrow as this crystal's is often half the real one, or less."]}, "run_times": {"this_property": ["Our DFT code, r²SCAN+rVV10 single point with density of states (6 atoms, 160 k-points, 1,080-point k-mesh for the density of states): 54 s on 16 vCPUs (AMD EPYC)."]}}